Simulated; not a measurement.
{"formula": "Co21Sn2B6", "space_group": "Fm-3m", "property": "lattice thermal conductivity", "of": {"temperature_K": 300}, "method": {"name": "the phonons' Boltzmann equation with three-phonon, four-phonon and isotope scattering but none by electrons or spins, and wave-like tunnelling between branches, on forces from r²SCAN", "program": "The DFT code, phono3py 4.13 and FourPhonon 1.3, with our own scripts for the force constants", "known_error": "In our test on six metals, against the lattice's part in published calculations that have the electrons' scattering, three came within 15% and three were about 2 to 4 times too high, and four carbides and nitrides that we checked for their high values were 4 to 9 times too high."}, "notes": ["The crystal is taken as perfectly ordered, and any mixing of its elements on one kind of site, as in a solid solution, would usually lower the conductivity, and greatly if their masses differ widely.", "The conductivity is a mean over directions, for the perfect lattice as it is at 0 K, whether or not that survives to this temperature.", "The force constants were fitted to the forces in 28 randomly displaced supercells, without the long-range forces of Born charges, which need a gap.", "The forces are those of the ferromagnetic state that was calculated, at 0 K. Heat that the spins carry is left out, and so is their scattering of phonons. That scattering would lower the lattice's part, above all where the spins are disordered.", "In r²SCAN the crystal has no gap, or one of under 0.1 eV. Heat that electrons carry, which is most of a good metal's, is left out, and so is their scattering of phonons. In our test, InAs, InSb and black phosphorus, whose calculated gaps are under 0.1 eV, came within 13% of their measured conductivities. Cu, TiC and θ-TaN came within 15% of the lattice's part in published calculations that have that scattering, but W was 4 times as high. Al was about 2 to 3.5 times as high as published even without it. TiN, HfN, TaC and NbC, which were checked for their high values, were 4 to 9 times as high as published lattice parts.", "The strongest bonds set the cubic forces' share, which says little of a loosely held atom.", "The carriers' medians are weighted by the heat that each mode carries, and that of the free path needn't be the product of the other two. These medians follow whichever modes still carry the heat, so more scattering can raise them.", "Branches are counted from the lowest at each wavevector.", "The phonons' mesh has 125 wavevectors, and a listed mode's share of the heat is that of all its equivalent wavevectors together. The modes nearest Γ also stand for the longer waves that the mesh misses, so their shares, and those of the lowest frequencies, depend on the mesh.", "Tunnelling between branches is in the conductivity, and is left out of the shares of the heat and of the medians. Tunnelling isn't calculated again for any figure in grains, with one isotope or without four-phonon scattering.", "The grains' walls are taken to scatter every phonon.", "The heat capacity and the diffusivity too are the vibrations' alone.", "The supercells' electrons are smeared by 0.2 eV, which weakens any anomaly that comes from the Fermi surface.", "Wavevectors q are in the reciprocal axes of the conventional cell.", "The values leave out spin–orbit coupling.", "The remaining notes are on the crystal's structure and ground state.", "r²SCAN puts the magnetic metals Cr, Fe and Co too low in energy beside many of their compounds, so one that has been made can seem unstable, most of all where that element is among its competing phases. r²SCAN puts grey tin, the reference for Sn, about 0.1 eV per atom too far below white tin, the metal (against the real difference in Mehl et al., arXiv:2010.07168). So a metal's formation energy can be about 0.1 eV too high for each Sn atom, as our fit to measured intermetallics also finds, with a wide scatter. That changes its energy above the hull only where elemental Sn is a competing phase.", "r²SCAN can give a metal moments that are too large, or that the real one lacks, and can choose the wrong order."], "values": {"conductivity_W_per_m_K": 5.5, "isotopically_pure_conductivity_W_per_m_K": 5.5, "conductivity_in_100_nm_grains_W_per_m_K": 3.9, "lattice_thermal_diffusivity_mm2_per_s": 1.5, "isochoric_heat_capacity_MJ_per_m3_K": 3.55, "heat_carriers": {"median_free_path_nm": 28, "median_speed_km_per_s": 2.9, "median_lifetime_ps": 9.4, "percent_of_heat_capacity_that_carries_half_the_heat": 0.57}, "frequency_below_which_heat_is_carried_cm-1": {"50%": 69, "90%": 166}, "percent_of_heat_by_frequency_cm-1": {"0 to 50": 26, "50 to 75": 36, "75 to 100": 8, "100 to 125": 14, "125 to 150": 3, "150 to 175": 4, "175 to 200": 4, "200 to 225": 2, "over 225": 3}, "percent_of_heat_by_branch": {"1": 20, "2": 23, "3": 25, "4": 2, "5": 1, "6": 0, "7 to 87": 30}, "modes_that_carry_the_most_heat": [{"branch": 3, "at": "q = (1/5, 1/5, 1/5)", "equivalent_wavevectors": 8, "frequency_cm-1": 69, "speed_km_per_s": 5.8, "lifetime_ps": 14, "percent_of_heat": 15.6}, {"branch": 3, "at": "q = (2/5, 0, 0)", "equivalent_wavevectors": 6, "frequency_cm-1": 74, "speed_km_per_s": 5.5, "lifetime_ps": 11, "percent_of_heat": 7.7}, {"branch": 2, "at": "q = (1/5, 1/5, 1/5)", "equivalent_wavevectors": 8, "frequency_cm-1": 32, "speed_km_per_s": 2.9, "lifetime_ps": 25, "percent_of_heat": 6.8}, {"branch": 1, "at": "q = (1/5, 1/5, 1/5)", "equivalent_wavevectors": 8, "frequency_cm-1": 32, "speed_km_per_s": 2.9, "lifetime_ps": 25, "percent_of_heat": 6.8}, {"branch": 8, "at": "q = (3/5, 1/5, 1/5)", "equivalent_wavevectors": 24, "frequency_cm-1": 117, "speed_km_per_s": 3.4, "lifetime_ps": 7.6, "percent_of_heat": 6.0}, {"branch": 8, "at": "q = (2/5, 2/5, 0)", "equivalent_wavevectors": 12, "frequency_cm-1": 106, "speed_km_per_s": 4.2, "lifetime_ps": 7.8, "percent_of_heat": 5.0}, {"branch": 2, "at": "q = (2/5, 0, 0)", "equivalent_wavevectors": 6, "frequency_cm-1": 42, "speed_km_per_s": 3.2, "lifetime_ps": 21, "percent_of_heat": 4.8}, {"branch": 1, "at": "q = (2/5, 0, 0)", "equivalent_wavevectors": 6, "frequency_cm-1": 42, "speed_km_per_s": 3.2, "lifetime_ps": 21, "percent_of_heat": 4.8}], "heat_capacity_weighted_anharmonic_linewidth_percent_of_frequency": 1.1, "cubic_forces_at_classical_thermal_displacements_percent_of_harmonic": 17, "four_phonon_percent_of_heat_carrying_phonons_scattering": 4, "tunnelling_percent_of_conductivity": 7}, "structure": {"cell": {"a": 10.514}, "sites": [["Co", "4a", 0, 0, 0], ["Co", "32f", 0.3856, 0.3856, 0.3856], ["Co", "48h", 0, 0.1704, 0.1704], ["Sn", "8c", 0.25, 0.25, 0.25], ["B", "24e", 0.2737, 0, 0]], "relaxed_in": "r²SCAN", "starting_structure": "a calculated one from the Materials Project"}, "ground_state": {"method": "r²SCAN", "program": "dft", "energy_above_hull_meV_per_atom": 39, "magnetic_order": "ferromagnetic"}, "notes_on_the_results": {"notes": ["The conductivity would be 5% higher without four-phonon scattering, and unchanged in the relaxation-time approximation.", "Our own correction for the longest sound waves, which phono3py's mesh samples poorly, gives 20% of the conductivity.", "A separate calculation of its harmonic spectrum, by frozen waves, found no imaginary mode at its own wavevectors."]}, "run_times": {"this_property": ["Drawing of randomly displaced supercells: 1 s on 4 vCPUs (AMD EPYC).", "r²SCAN single point, 30 runs (spin-polarised): from 4.9 min to 16 min (both of those: 145 atoms, 16 k-points) on 16 vCPUs, summing to 3.5 h.", "r²SCAN single point, 2 runs (145 atoms, 30 k-points, spin-polarised): 6.2 to 6.7 min each on 32 vCPUs (AMD EPYC).", "phono3py and FourPhonon, phonon Boltzmann transport with three-phonon scattering and randomly sampled four-phonon processes, after a fit of force constants to given forces (29 atoms, 125 three-phonon q-points): 78 s on 16 vCPUs (AMD EPYC).", "Together these used 63 vCPU-hours."]}}